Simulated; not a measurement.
{"series": "Rh(acac)3* + H* → Rh(acac)2* + Hacac* (Hacac is acetylacetone (enol), C5H8O2) (acac is acetylacetonate, C5H7O2) on Rh(111)", "what_changes": "the layer that covers the face", "about": "These values are gathered from the members' own records, and the series may have further members that aren't given here. A pair of members is compared in the methods that have both. The methods disagree on it if two put it in opposite orders, each by more than any stated margin, and it's otherwise too close to tell if one is within that margin. Signs are counted likewise. A percentage is null where the mean size is within the margin. Agreement between methods doesn't show that they're right.", "quantities": [{"quantity": "the top above the reactants, in eV", "methods_and_checks": ["Plane-wave PAW DFT. rev-vdW-DF2 made the structures and vibrations, from starts that learned potentials proposed, and r²SCAN+rVV10, optB88-vdW and RPBE are single points on those structures. optB88-vdW is close kin to rev-vdW-DF2, so their agreement shows little. RPBE has no dispersion, so it binds large fragments too weakly, to the slab and to each other. A star marks what is adsorbed. Energies are electronic, with no zero-point energy unless they say so. PET-MAD ran with D3 dispersion. A covered cell keeps its whole layer, and no barrier to getting through that is counted. Against 15 barriers of small molecules on Ru, Rh, Ir and NiAl, derived from measurements (three are those of functionals that match molecular beams, one of them RPBE), the mean absolute error was 0.41 eV (46% of the mean size) in rev-vdW-DF2, 0.50 (55%) in r²SCAN+rVV10, 0.35 (39%) in optB88-vdW and 0.16 (18%) in RPBE. On average rev-vdW-DF2 put the 7 from the gas 0.56 eV (77%) too low, the 5 splittings on the surface 0.29 eV (31%) too low and the 3 recombinations 0.28 eV (22%) too high. In rev-vdW-DF2, 29 differences between them of over 0.2 eV (0.87 on average) were 58% off, and 86% had the right sign. So rev-vdW-DF2 missed our pass mark (0.2 eV and 25%, with differences under 50% off and 85% right in sign). RPBE met it. Trends between faces are barely tested. No measured case had a halogen, a precursor or a large ligand, or was on Mo or a silicide. That check is of clean faces. Among spectators only two values were checked, water's binding among O on Ru and CO's barrier to burning among O on Rh (with 0.44 of a layer, against the measured 0.5), and the mean absolute error was 0.18 eV (20% of the mean size) in rev-vdW-DF2, 0.33 (37%) in r²SCAN+rVV10, 0.18 (21%) in optB88-vdW and 0.27 (30%) in RPBE. These are too few for a pass."], "members": [{"member": "none", "note": "On the lowest proposed path DFT couldn't converge this step's saddle, so the barrier is only an estimate, which may be too high or too low.", "r²SCAN+rVV10": 1.55, "optB88-vdW": 1.56, "RPBE": 1.6}, {"member": "H*, 12 in the cell, or 7.6 a nm²", "note": "Its own record lists doubts.", "rev-vdW-DF2": 1.93, "r²SCAN+rVV10": 2.31, "optB88-vdW": 1.85, "RPBE": 1.69}]}]}